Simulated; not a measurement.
{"formula": "Cu2HgSiSe3S", "space_group": "Cm", "property": "point defect", "of": {"defect": "Al on Si's site"}, "method": {"name": "r²SCAN supercell at one k-point, searched from several starting structures in PBEsol, corrected for its size, and set against HSE06's band edges", "program": "VASP 6.6.1, with our DFT code for the band edges and the permittivity, and pydefect 0.10.1 for the correction", "known_error": "Twenty-four acceptors' levels were 0.26 eV from measured ones on average, and mostly too deep; formation energies were 0.5 eV off for Schottky and Frenkel pairs, nearly all in halides, and a like calculation of neutral oxygen vacancies was 0.8 eV off."}, "notes": ["Charges from +1 to −1 were calculated, in a supercell of 48 atoms whose images lie 10.5 Å apart. There, at one mean-value k-point, away from Γ, VASP relaxed eight defect structures with PBEsol, and then, with r²SCAN, the best at each charge that the defect held. A relaxation stops, often at its first step in the second functional, once it is predicted to gain under 4 meV more in the first or 8 meV in the second, and that gain is counted. One that runs out of steps may have up to 50 meV left. The size correction (after Kumagai and Oba) uses a static permittivity of 11.7 to 16.2 by axis, from our DFT code's perturbation theory with r²SCAN. That functional gives this crystal a direct gap of only 0.37 eV, so the permittivity is a rough one, from a coarse k-mesh that avoids the points of high symmetry.", "Only the nearest neighbours are listed, so longer bonds may be left out.", "The remaining notes are on the crystal's structure and ground state.", "r²SCAN puts Cu's and Ag's filled d levels too high, so such a compound's gap is typically 0.6 to 1.1 eV too narrow, and can close."], "structure": {"cell": {"a": 8.026, "b": 8.051, "c": 6.669, "beta": 126.51}, "sites": [["Cu", "4b", 0, 0.2351, 0], ["Hg", "2a", 0.501, 0, 0.4883], ["Si", "2a", 1.0006, 0, 0.4774], ["Se", "2a", 0.6435, 0, 0.2122], ["Se", "4b", 0.1289, 0.2204, 0.7511], ["S", "2a", 0.0912, 0, 0.2314]], "relaxed_in": "r²SCAN", "starting_structure": "a calculated one from the Open Quantum Materials Database"}, "values": {"host_band_gap_eV": 1.08, "stable_charges": [0, -1], "transition_levels": [{"charges": "0/-1", "above_valence_band_eV": 0.05, "below_conduction_band_eV": 1.03, "kind": "shallow acceptor"}], "formation_energy_with_fermi_level_at_valence_band_top_eV": {"0": 1.03, "-1": 1.08}, "formation_energy_with_fermi_level_in_mid_gap_eV": 0.54, "growth_for_these_energies": {"favours_the_defect": "most", "chemical_potentials_from_elements_at_0_K_eV": {"Al": -2.04, "Si": -0.55}, "in_equilibrium_with": ["the phases into which the crystal would decompose, in its place", "elemental Hg", "solid HgSe from the Materials Project", "solid Cu₅Si₂S₇ (structure by analogy)", "solid Hg₂SiSe₄ (structure by analogy)", "solid Cu₂HgSiSe₄ from the Materials Project", "solid CuAlS₂ from the Materials Project"]}}, "ground_state": {"method": "r²SCAN", "program": "our DFT code", "energy_above_hull_meV_per_atom": 11, "magnetic_order": "none"}, "notes_on_the_results": {"notes": ["Aligned by the mean electrostatic potential, HSE06's valence-band top lies 0.57 eV below r²SCAN's, and its conduction-band bottom 0.13 eV above r²SCAN's, whose gap is 0.37 eV with the supercell's settings. These values leave out spin–orbit coupling, which narrows the ground state's gap by 0.02 eV. Unless it is said below, a deep level stays put while those edges move, so its depth changes by that edge's shift.", "The level (0/−1) is shallow: no deeper state of its hole was found by a search that began in PBEsol, and a hydrogen-like model with a calculated band mass of 0.7 free-electron masses binds it by roughly 0.047 eV.", "At a charge of −1, it has 1 S at 2.25 Å and 3 Se at 2.37 Å, where Si had 1 S at 2.15 Å and 3 Se at 2.30 Å.", "These energies put the crystal 11 meV per atom above its competing phases of other formulas, which is within the functional's error, so it is taken as level with them, which narrows the chemical potentials' range or fixes them."]}, "run_times": {"this_property": ["Our DFT code, r²SCAN single point (8 atoms, 60 k-points): 10 s on 4 vCPUs (AMD EPYC).", "Our DFT code, HSE06 single point with band energies (8 atoms, 100 k-points, bands at 3 k-points): 93 s on 16 vCPUs (AMD EPYC).", "Our DFT code, r²SCAN single point with band energies (8 atoms, 5×5×5 k-mesh, bands at 4 k-points): 16 s on 4 vCPUs (AMD EPYC).", "Our DFT code, r²SCAN DFPT permittivity and Born charges with their ground state (8 atoms, 60 k-points): 2.7 min on 16 vCPUs (AMD EPYC).", "Our DFT code, r²SCAN DFPT Γ-point phonons with their ground state (8 atoms, 60 k-points): 16 min on 16 vCPUs (AMD EPYC).", "pydefect, finite-size charge corrections, 7 runs: 3 s each on 4 vCPUs, summing to 21 s.", "Its runs, timed or not, include those on the perfect crystal, and any on an element, but not those behind its hull of competing phases."]}}